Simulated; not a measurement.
{"subject": "A step of wet etching: the Zr–N bond of ZrF₃–NH₂, attacked in water by HF₂⁻, with 3 further water molecules", "context": "The cluster is a free molecule that stands for one site of the oxidised surface of a nitride of Zr, with no lattice to hold it. A metal starts with at most four neighbours here, fewer than it has in many solids, and so may react far more easily than its film. Its levels include its uptake of water, which is taken to be fast, so they aren't like for like with a nonmetal's. It can take up only the case's own few waters, which it shares with any second metal, so it may still have too few. The etchant is met in buffered and dilute HF. Clusters and etchants are crossed systematically, so this needn't be a workable etch, and one step's rate isn't a film's etch rate.", "cluster_smiles": "[F][Zr:1]([F])([F])[NH2:2]", "etchant_smiles": "[F-:3].F", "numbered_atoms": "1 is the centre, 2 leaves it, and 3 or an atom like it attacks. Protons on N, O, S and halogens are free to move, so the names are of the starting forms.", "total_charge": -1, "method": {"search": "A learned potential (OrbMol-v2), with a correction for the solvent that we fitted to DFT, searched at random for the complexes, intermediates and saddles, with protons passing directly or by way of the other molecules. It kept only paths on which the named etchant breaks the named bond, though a water may bind the centre too, and which leave the cluster's other bonds whole. So an attack by another of the molecules, on another bond or on a capping group may be faster. Most of that search ran on a quicker network that we taught to copy the potential, which then refined the lowest. A second search tried more of the waters on each metal, and other ways of sharing them and their protons, at the minima and saddles of the likelier paths, and a third did so again at those that then seemed to decide the barrier. DFT converged those that seemed clearly lower, and ωB97M-V chose among them. B3LYP-D4 binds each of a metal's ligands about 10 kJ/mol more weakly than ωB97M-V. That, and its liking for H₃O⁺, were then allowed for in choosing those forms, the paths and the side wells. All structures are closed shells, so no path by way of radicals, or of the solid's own electrons and holes, was searched.", "structures_and_vibrations": "B3LYP-D4 in PySCF, in a C-PCM continuum of water with SMD's radii (but at least 2 Å for metals), then converged the lowest candidates, followed each saddle downhill to both its ends by relaxations in short steps, and gave the vibrations, by differences of its forces. Its basis is def2-SVP on H to F, and def2-TZVP on heavier atoms without the main groups' f functions, with diffuse functions on N, chalcogens and halogens. Every structure, vibration and energy here is from DFT or beyond. ", "energies": "Final energies are single points by PySCF, in the def2-TZVPD basis with density fitting, in SMD's continuum of water at 25 °C, with SMD18's radii for Br and I and at least 2 Å for each metal. Elements past Kr have def2's scalar-relativistic core potentials, and there is no other relativity, no spin–orbit coupling and no counterpoise correction. The second continuum is C-PCM, with 1.2 times the van der Waals radii (1.32 Å for H, and at least 2.4 Å for metals) and no surface tensions. The values in a vacuum are on the same structures. There most ions with two or more negative charges don't bind their last electrons, which only the basis holds in. CCSD(T) is a composite estimate of its basis limit in a vacuum, with ωB97M-V's solvation energy added: Hartree–Fock in quadruple zeta, MP2's correlation extrapolated from triple and quadruple zeta (both by PySCF), and Psi4's DLPNO-CCSD(T) less its local MP2 in triple zeta, with its normal cut-offs, but for a tight one on pairs and looser ones on triples. The bases are jun-cc-pV(n+d)Z for H, B to F and Al to Cl, cc-pwCVnZ for the d block, and aug-cc-pwCVnZ less its highest diffuse shell for the heavier p block, with core potentials from Cu on. The d block's outer cores and the heavier p block's d shells are correlated, and other cores are frozen. On 14 small reactions of ours, the local approximation was 0.014 eV (0.6% of their mean size) from canonical CCSD(T) on average, and at most 0.04 eV (3%), and bound every complex a little too weakly.", "charges_and_bond_orders": "Charges, Wiberg's bond orders (both in intrinsic atomic orbitals) and frontier levels are ωB97M-V's in SMD. Atoms are numbered by their lines in that point's own structure, and angles are in degrees.", "free_energies": "A free energy adds to each method's energy the zero-point and thermal terms of a rigid rotor and harmonic oscillator, with Grimme's free-rotor entropy for soft modes, at 1 mol/L. Each state is the lowest arrangement that was found for it, with no symmetry number or entropy of conformers, so values are for one bond. Changes of conformer and of hydrogen bonds, the moves of protons away from an intermediate's centre or within the reactants' and products' complexes, and a metal's uptake of water are all taken to be fast.", "barriers_and_rates": "The barrier is the largest rise in free energy along the path, from the separate reactants, their complex, or any intermediate that is reached before that rise's top. B3LYP-D4, with estimated thermal terms, judges which minima off the path are so reached. But where such a minimum seemed deep enough to raise the barrier, and its way in lay within about 30 kJ/mol of that top, ωB97M-V at 25 °C settles it for all methods. Every method's barrier is along the path that is lowest by ωB97M-V, which needn't be its own lowest. Rates are Eyring's, with no tunnelling or recrossing. The continuum is that of pure water at 25 °C at every temperature, which is a rough stand-in for a hot or concentrated bath, and its own entropy is counted in the energy. Bringing molecules together costs a gas's entropy here, so a barrier from the separate reactants probably grows too fast with temperature, by roughly 15 kJ/mol in 100 K, and these rates give no reliable activation energy."}, "known_errors": "These calculations missed their check against measurements, in every method. On 31 measured rates of molecules in water, ωB97M-V's barriers are 13 kJ/mol (17%) off on average, which is over a hundredfold in rate. It orders 49 of 53 clearly different pairs of molecules' rates rightly, but its differences are about as far off as the measured ones are large. Against 19 etch rates of Si, Ge and their compounds, each taken as one site's barrier, it's 27 kJ/mol (30%) off, and orders only 16 of 21 clear pairs rightly, so it doesn't predict selectivities. Its 22 activation energies are 30 kJ/mol (51%) too low on average. No molecule tested an oxidation, fluoride's attack on Si, or any bond of Si or Ge but Si–O, and nothing tested HfO₂, ZrO₂, a low-k film or any III–V compound but AlN. For metals, ωB97M-V's barriers are 15 kJ/mol (29%) too low on average for eight exchanges on dissolved Al and Ga. Against nine etch rates of metals' oxides they are 44 (54%) too low, and order only 8 of 14 clear pairs rightly. In our own tests, three new searches in place of the one, with an earlier and less thorough way of following them up, moved 102 barriers by 4 kJ/mol (6%) on average, 13 of them by over 10, and by at most 26. Converging and vibrating the structures again in a triple-zeta basis on every atom moved 21 smaller cases' barriers by 1.2 kJ/mol (1.4%) on average, and by at most 4. The forces leave out the grid's response. Adding it, on a finer grid, moved 34 structures' free energies by 0.3 kJ/mol on average (0.4% of a typical barrier), and by at most 3.", "separate_reactants": {"about": "The zero of every level is the cluster alone at 1 mol/L, and the etchant together with its waters at 1 mol/L, each in the continuum. Its metal has taken up no more water there, so the other levels include any that it then binds. The etchant's waters are arranged as in a further search, for forms with fewer hydrogen bonds, whose softer vibrations lower the free energy. ", "cluster": {"centre": "Zr2", "centre's_charge": 2.0, "centre's_neighbours": [{"atoms": "Zr2–N1", "group": "NH₂, which leaves", "length_ang": 2.019, "bond_order": 1.03, "charge": -0.97, "hydrogen_bonds_accepted": 0}, {"atoms": "Zr2–F3", "group": "F", "length_ang": 1.951, "bond_order": 0.75, "charge": -0.55, "hydrogen_bonds_accepted": 0, "angle_from_the_leaving_atom": 108}, {"atoms": "Zr2–F4", "group": "F", "length_ang": 1.948, "bond_order": 0.76, "charge": -0.55, "hydrogen_bonds_accepted": 0, "angle_from_the_leaving_atom": 109}, {"atoms": "Zr2–F5", "group": "F", "length_ang": 1.958, "bond_order": 0.73, "charge": -0.56, "hydrogen_bonds_accepted": 0, "angle_from_the_leaving_atom": 107}], "highest_filled_eV": -9.881, "lowest_empty_eV": 0.636}, "etchant_with_its_waters": {"molecules": "HF₂⁻ + 3 H₂O", "highest_filled_eV": -11.33, "imaginary_modes_counted_as_real_per_cm": ["52i"]}}, "mechanism": "binding first: the metal takes a new group, beside its waters or in place of one, and the bond breaks afterwards", "lowest_path_found": [{"point": "the reactants' complex", "molecules": "ZrH₆NO₂F₃ + HF₂⁻ + H₂O", "free_energy_at_25_C_kJ_per_mol": {"ωB97M-V": -131.3, "PBE0-D3(BJ)": -119.5, "r²SCAN-D4": -136.1, "LC-ωPBE-D3(BJ)": -128.3, "CCSD(T)": -130.6, "ωB97M-V in C-PCM": -171.1}, "energy_without_thermal_terms_by_ωB97M-V_kJ_per_mol": -211.5, "centre": "Zr2", "centre's_charge": 1.81, "centre's_neighbours": [{"atoms": "Zr2–N5", "group": "NH₃, which leaves", "length_ang": 2.388, "bond_order": 0.33, "charge": -0.81, "hydrogen_bonds_accepted": 0}, {"atoms": "Zr2–F1", "group": "F", "length_ang": 1.998, "bond_order": 0.67, "charge": -0.59, "hydrogen_bonds_accepted": 0, "angle_from_the_leaving_atom": 173}, {"atoms": "Zr2–F3", "group": "F", "length_ang": 1.991, "bond_order": 0.68, "charge": -0.58, "hydrogen_bonds_accepted": 0, "angle_from_the_leaving_atom": 84}, {"atoms": "Zr2–F4", "group": "F", "length_ang": 2.055, "bond_order": 0.54, "charge": -0.61, "hydrogen_bonds_accepted": 1, "angle_from_the_leaving_atom": 81}, {"atoms": "Zr2–O8", "group": "OH₂", "length_ang": 2.24, "bond_order": 0.38, "charge": -0.74, "hydrogen_bonds_accepted": 0, "angle_from_the_leaving_atom": 83}, {"atoms": "Zr2–O9", "group": "OH", "length_ang": 1.97, "bond_order": 0.93, "charge": -0.85, "hydrogen_bonds_accepted": 0, "angle_from_the_leaving_atom": 87}]}, {"point": "saddle 1", "what": "Between the two ends of its descents, Zr2–F6 forms and H16 moves from F6 to F7.", "unstable_mode_per_cm": "104i", "that_mode_mostly_changes": ["Zr2–F6"], "free_energy_at_25_C_kJ_per_mol": {"ωB97M-V": -108.7, "PBE0-D3(BJ)": -90.7, "r²SCAN-D4": -115.3, "LC-ωPBE-D3(BJ)": -99.8, "CCSD(T)": -104.2, "ωB97M-V in C-PCM": -145.1}, "energy_without_thermal_terms_by_ωB97M-V_kJ_per_mol": -195.0, "centre": "Zr2", "centre's_charge": 1.82, "centre's_neighbours": [{"atoms": "Zr2–N5", "group": "NH₃, which leaves", "length_ang": 2.385, "bond_order": 0.34, "charge": -0.8, "hydrogen_bonds_accepted": 0}, {"atoms": "Zr2–F1", "group": "F", "length_ang": 2.012, "bond_order": 0.64, "charge": -0.6, "hydrogen_bonds_accepted": 0, "angle_from_the_leaving_atom": 158}, {"atoms": "Zr2–F3", "group": "F", "length_ang": 2.006, "bond_order": 0.66, "charge": -0.6, "hydrogen_bonds_accepted": 0, "angle_from_the_leaving_atom": 76}, {"atoms": "Zr2–F4", "group": "F", "length_ang": 2.007, "bond_order": 0.62, "charge": -0.61, "hydrogen_bonds_accepted": 0, "angle_from_the_leaving_atom": 81}, {"atoms": "Zr2–F6", "group": "FH", "length_ang": 2.853, "bond_order": 0.09, "charge": -0.6, "hydrogen_bonds_accepted": 0, "angle_from_the_leaving_atom": 64}, {"atoms": "Zr2–O8", "group": "OH₂", "length_ang": 2.336, "bond_order": 0.3, "charge": -0.73, "hydrogen_bonds_accepted": 0, "angle_from_the_leaving_atom": 125}, {"atoms": "Zr2–O9", "group": "OH", "length_ang": 1.993, "bond_order": 0.86, "charge": -0.88, "hydrogen_bonds_accepted": 0, "angle_from_the_leaving_atom": 86}], "other_changing_bonds": [{"atoms": "F6–H16", "length_ang": 1.106, "bond_order": 0.44}, {"atoms": "F7–H16", "length_ang": 1.186, "bond_order": 0.37}]}, {"point": "intermediate 1", "what": "an intermediate with the bond whole, and a new group other than water on the metal", "molecules": "ZrH₅NOF₄ + F⁻ + 2 H₂O", "free_energy_at_25_C_kJ_per_mol": {"ωB97M-V": -163.9, "PBE0-D3(BJ)": -150.2, "r²SCAN-D4": -168.1, "LC-ωPBE-D3(BJ)": -162.2, "CCSD(T)": -164.1, "ωB97M-V in C-PCM": -199.3}, "energy_without_thermal_terms_by_ωB97M-V_kJ_per_mol": -242.9, "centre": "Zr2", "centre's_charge": 1.89, "centre's_neighbours": [{"atoms": "Zr2–N5", "group": "NH₃, which leaves", "length_ang": 2.375, "bond_order": 0.34, "charge": -0.81, "hydrogen_bonds_accepted": 0}, {"atoms": "Zr2–F1", "group": "F", "length_ang": 1.993, "bond_order": 0.66, "charge": -0.59, "hydrogen_bonds_accepted": 0, "angle_from_the_leaving_atom": 85}, {"atoms": "Zr2–F3", "group": "F", "length_ang": 1.986, "bond_order": 0.69, "charge": -0.58, "hydrogen_bonds_accepted": 0, "angle_from_the_leaving_atom": 84}, {"atoms": "Zr2–F4", "group": "F", "length_ang": 2.002, "bond_order": 0.65, "charge": -0.56, "hydrogen_bonds_accepted": 1, "angle_from_the_leaving_atom": 177}, {"atoms": "Zr2–F6", "group": "F", "length_ang": 2.013, "bond_order": 0.61, "charge": -0.58, "hydrogen_bonds_accepted": 1, "angle_from_the_leaving_atom": 83}, {"atoms": "Zr2–O8", "group": "OH₂", "length_ang": 2.166, "bond_order": 0.47, "charge": -0.77, "hydrogen_bonds_accepted": 0, "angle_from_the_leaving_atom": 86}]}, {"point": "saddle 2", "what": "Between the two ends of its descents, Zr2–F6 forms.", "unstable_mode_per_cm": "113i", "that_mode_mostly_changes": ["Zr2–F6"], "free_energy_at_25_C_kJ_per_mol": {"ωB97M-V": -141.9, "PBE0-D3(BJ)": -121.8, "r²SCAN-D4": -144.4, "LC-ωPBE-D3(BJ)": -136.7, "CCSD(T)": -141.2, "ωB97M-V in C-PCM": -171.8}, "energy_without_thermal_terms_by_ωB97M-V_kJ_per_mol": -227.7, "centre": "Zr2", "centre's_charge": 1.89, "centre's_neighbours": [{"atoms": "Zr2–N5", "group": "NH₃, which leaves", "length_ang": 2.371, "bond_order": 0.34, "charge": -0.8, "hydrogen_bonds_accepted": 0}, {"atoms": "Zr2–F1", "group": "F", "length_ang": 1.983, "bond_order": 0.67, "charge": -0.59, "hydrogen_bonds_accepted": 0, "angle_from_the_leaving_atom": 82}, {"atoms": "Zr2–F3", "group": "F", "length_ang": 1.994, "bond_order": 0.68, "charge": -0.58, "hydrogen_bonds_accepted": 0, "angle_from_the_leaving_atom": 163}, {"atoms": "Zr2–F4", "group": "F", "length_ang": 1.999, "bond_order": 0.63, "charge": -0.58, "hydrogen_bonds_accepted": 1, "angle_from_the_leaving_atom": 82}, {"atoms": "Zr2–F6", "group": "F", "length_ang": 2.951, "bond_order": 0.08, "charge": -0.67, "hydrogen_bonds_accepted": 3, "angle_from_the_leaving_atom": 64}, {"atoms": "Zr2–F7", "group": "F", "length_ang": 1.984, "bond_order": 0.7, "charge": -0.57, "hydrogen_bonds_accepted": 0, "angle_from_the_leaving_atom": 79}, {"atoms": "Zr2–O9", "group": "OH₂", "length_ang": 2.298, "bond_order": 0.32, "charge": -0.74, "hydrogen_bonds_accepted": 0, "angle_from_the_leaving_atom": 118}]}, {"point": "intermediate 2", "what": "an intermediate with the bond whole, and a new group other than water on the metal", "molecules": "ZrH₃NF₅⁻ + 3 H₂O", "free_energy_at_25_C_kJ_per_mol": {"ωB97M-V": -201.0, "PBE0-D3(BJ)": -182.3, "r²SCAN-D4": -199.7, "LC-ωPBE-D3(BJ)": -195.4, "CCSD(T)": -206.4, "ωB97M-V in C-PCM": -236.6}, "energy_without_thermal_terms_by_ωB97M-V_kJ_per_mol": -286.3, "centre": "Zr2", "centre's_charge": 1.89, "centre's_neighbours": [{"atoms": "Zr2–N5", "group": "NH₃, which leaves", "length_ang": 2.376, "bond_order": 0.34, "charge": -0.81, "hydrogen_bonds_accepted": 0}, {"atoms": "Zr2–F1", "group": "F", "length_ang": 1.997, "bond_order": 0.65, "charge": -0.6, "hydrogen_bonds_accepted": 0, "angle_from_the_leaving_atom": 84}, {"atoms": "Zr2–F3", "group": "F", "length_ang": 2.033, "bond_order": 0.57, "charge": -0.59, "hydrogen_bonds_accepted": 1, "angle_from_the_leaving_atom": 84}, {"atoms": "Zr2–F4", "group": "F", "length_ang": 2.006, "bond_order": 0.64, "charge": -0.56, "hydrogen_bonds_accepted": 1, "angle_from_the_leaving_atom": 178}, {"atoms": "Zr2–F6", "group": "F", "length_ang": 2.03, "bond_order": 0.58, "charge": -0.6, "hydrogen_bonds_accepted": 1, "angle_from_the_leaving_atom": 84}, {"atoms": "Zr2–F7", "group": "F", "length_ang": 1.999, "bond_order": 0.65, "charge": -0.6, "hydrogen_bonds_accepted": 0, "angle_from_the_leaving_atom": 85}]}, {"point": "saddle 3", "what": "Between the two ends of its descents, Zr2–N5 breaks.", "unstable_mode_per_cm": "163i", "that_mode_mostly_changes": ["Zr2–N5"], "free_energy_at_25_C_kJ_per_mol": {"ωB97M-V": -158.2, "PBE0-D3(BJ)": -135.5, "r²SCAN-D4": -159.3, "LC-ωPBE-D3(BJ)": -148.2, "CCSD(T)": -157.8, "ωB97M-V in C-PCM": -199.3}, "energy_without_thermal_terms_by_ωB97M-V_kJ_per_mol": -246.3, "centre": "Zr2", "centre's_charge": 1.87, "centre's_neighbours": [{"atoms": "Zr2–N5", "group": "NH₃, which leaves", "length_ang": 2.978, "bond_order": 0.12, "charge": -0.84, "hydrogen_bonds_accepted": 1}, {"atoms": "Zr2–F1", "group": "F", "length_ang": 2.005, "bond_order": 0.66, "charge": -0.6, "hydrogen_bonds_accepted": 0, "angle_from_the_leaving_atom": 144}, {"atoms": "Zr2–F3", "group": "F", "length_ang": 2.063, "bond_order": 0.53, "charge": -0.6, "hydrogen_bonds_accepted": 1, "angle_from_the_leaving_atom": 137}, {"atoms": "Zr2–F4", "group": "F", "length_ang": 2.021, "bond_order": 0.6, "charge": -0.62, "hydrogen_bonds_accepted": 0, "angle_from_the_leaving_atom": 64}, {"atoms": "Zr2–F6", "group": "F", "length_ang": 2.005, "bond_order": 0.63, "charge": -0.61, "hydrogen_bonds_accepted": 0, "angle_from_the_leaving_atom": 78}, {"atoms": "Zr2–F7", "group": "F", "length_ang": 2.009, "bond_order": 0.62, "charge": -0.62, "hydrogen_bonds_accepted": 0, "angle_from_the_leaving_atom": 82}, {"atoms": "Zr2–O10", "group": "OH₂", "length_ang": 2.318, "bond_order": 0.3, "charge": -0.74, "hydrogen_bonds_accepted": 0, "angle_from_the_leaving_atom": 62}]}, {"point": "the products' complex", "molecules": "ZrHOF₅²⁻ + NH₄⁺ + 2 H₂O", "free_energy_at_25_C_kJ_per_mol": {"ωB97M-V": -203.0, "PBE0-D3(BJ)": -187.0, "r²SCAN-D4": -205.5, "LC-ωPBE-D3(BJ)": -198.7, "CCSD(T)": -204.0, "ωB97M-V in C-PCM": -244.9}, "energy_without_thermal_terms_by_ωB97M-V_kJ_per_mol": -290.8, "centre": "Zr2", "centre's_charge": 1.84, "centre's_neighbours": [{"atoms": "Zr2–N5", "group": "NH₄, which leaves", "length_ang": 4.143, "bond_order": 0, "charge": -0.62, "hydrogen_bonds_accepted": 0}, {"atoms": "Zr2–F1", "group": "F", "length_ang": 2.064, "bond_order": 0.52, "charge": -0.61, "hydrogen_bonds_accepted": 1}, {"atoms": "Zr2–F3", "group": "F", "length_ang": 2.038, "bond_order": 0.58, "charge": -0.64, "hydrogen_bonds_accepted": 0}, {"atoms": "Zr2–F4", "group": "F", "length_ang": 2.055, "bond_order": 0.54, "charge": -0.62, "hydrogen_bonds_accepted": 1}, {"atoms": "Zr2–F6", "group": "F", "length_ang": 2.023, "bond_order": 0.6, "charge": -0.63, "hydrogen_bonds_accepted": 0}, {"atoms": "Zr2–F7", "group": "F", "length_ang": 2.02, "bond_order": 0.61, "charge": -0.62, "hydrogen_bonds_accepted": 0}, {"atoms": "Zr2–O10", "group": "OH", "length_ang": 2.089, "bond_order": 0.63, "charge": -0.89, "hydrogen_bonds_accepted": 1}]}], "barrier": {"at_25_C_kJ_per_mol": {"ωB97M-V": 42.8, "PBE0-D3(BJ)": 46.9, "r²SCAN-D4": 40.4, "LC-ωPBE-D3(BJ)": 47.2, "CCSD(T)": 48.6, "ωB97M-V in C-PCM": 37.3}, "range_over_the_methods_kJ_per_mol": 11.3, "that_range_as_percent_of_ωB97M-V's_barrier": 26, "by_ωB97M-V_it_runs": "from intermediate 2 to saddle 3", "its_parts_by_ωB97M-V_kJ_per_mol": {"energy_in_a_vacuum": 65.0, "the_continuum": -25.0, "zero_point_energy": -1.3, "thermal_enthalpy": -2.8, "minus_T_times_entropy": 6.9}, "the_same_rise_by_the_structures'_B3LYP-D4_kJ_per_mol": 46.9}, "rates": [{"celsius": 25, "barrier_by_ωB97M-V_kJ_per_mol": 42.8, "log10_of_the_rate_per_second_with_1_mol_per_L_of_etchant": {"ωB97M-V": 5.3, "PBE0-D3(BJ)": 4.6, "r²SCAN-D4": 5.7, "LC-ωPBE-D3(BJ)": 4.5, "CCSD(T)": 4.3, "ωB97M-V in C-PCM": 6.3}}, {"celsius": 80, "barrier_by_ωB97M-V_kJ_per_mol": 43.7, "log10_of_the_rate_per_second_with_1_mol_per_L_of_etchant": {"ωB97M-V": 6.4, "PBE0-D3(BJ)": 5.8, "r²SCAN-D4": 6.8, "LC-ωPBE-D3(BJ)": 5.8, "CCSD(T)": 5.5, "ωB97M-V in C-PCM": 7.2}}], "net_reaction": {"about": "That bond's reaction with the neutral reagent, between separate molecules in the continuum with no explicit water, each at 1 mol/L but for water, which is pure. Against eight measured equilibria, ωB97M-V's net reactions are 28 kJ/mol (109%) too favourable for the four in which HF replaces a borate's OH, and 6 (47%) off on average for the rest. Against the NBS tables (Wagman et al., J. Phys. Chem. Ref. Data 11, Suppl. 2, 1982), ωB97M-V in SMD hydrates a lone HF 14 kJ/mol (43%) too weakly, and a water 4 kJ/mol (16%) too strongly, which by itself makes the side with HF too high.", "smiles": "F + [NH2][Zr]([F])([F])[F] >> N + [F][Zr]([F])([F])[F]", "free_energy_at_25_C_kJ_per_mol": {"ωB97M-V": -114.7, "PBE0-D3(BJ)": -110.2, "r²SCAN-D4": -118.5, "LC-ωPBE-D3(BJ)": -118.8, "CCSD(T)": -113.5, "ωB97M-V in C-PCM": -104.1}, "energy_without_thermal_terms_by_ωB97M-V_kJ_per_mol": -117.9}, "other_saddles_or_held_points": {"about": "These are the structures' own B3LYP-D4 energies, with no thermal terms, above the reactants' complex. None is on the paths above.", "list": [{"between": ["the products' complex", "intermediate 1"], "is_a_saddle": true, "energy_kJ_per_mol": 5.4, "changing_bonds_ang": ["Zr–N 3.05"]}]}, "starts_in_the_search": 9763, "series": ["MF₃–NH₂, in which what changes is the element M", "ZrF₃–NH₂ with each etchant"], "structures_ang": {"the separate cluster": ["N 1.111 -0.563 -0.084", "Zr -0.658 0.401 0.059", "F -1.126 1.073 -1.712", "F -0.545 1.754 1.455", "F -2.010 -0.934 0.532", "H 1.375 -1.161 -0.870", "H 1.853 -0.569 0.619"], "the reactants' complex": ["F 2.142 -2.214 -0.745", "Zr 1.058 -0.552 -0.975", "F 1.723 -0.098 -2.795", "F -0.552 -1.600 -1.705", "N -0.448 1.266 -1.331", "F 0.027 0.816 2.859", "F 1.745 2.224 2.309", "O -0.131 -0.831 0.903", "O 2.146 0.706 0.082", "O -2.578 -1.647 0.058", "H -1.145 1.069 -2.055", "H -0.970 1.501 -0.482", "H -2.874 -2.533 0.314", "H -0.079 -0.195 1.678", "H -1.070 -1.131 0.808", "H 0.918 1.566 2.598", "H 2.087 1.310 0.849", "H 0.038 2.121 -1.618", "H -2.036 -1.777 -0.751"], "saddle 1": ["F 1.154 2.283 -1.603", "Zr 0.765 1.265 0.088", "F 2.458 2.169 0.670", "F -0.614 2.400 1.003", "N 1.073 0.513 2.330", "F -1.187 -0.568 1.073", "F -0.648 -2.426 -0.152", "O -1.135 0.880 -1.215", "O 1.409 -0.541 -0.458", "O -0.957 -1.407 -2.620", "H 1.955 0.011 2.462", "H 1.065 1.279 3.008", "H -0.894 -1.925 -1.783", "H -1.857 0.631 -0.612", "H -1.060 0.100 -1.832", "H -0.958 -1.487 0.502", "H 0.910 -1.376 -0.418", "H 0.316 -0.128 2.582", "H -1.796 -1.673 -3.026"], "intermediate 1": ["F 1.444 2.645 -0.140", "Zr 0.668 0.928 -0.793", "F 1.057 1.327 -2.698", "F 2.298 -0.200 -0.514", "N -1.297 2.196 -1.208", "F -0.543 -0.625 -1.211", "F -1.301 -0.980 2.293", "O -0.074 0.734 1.233", "O -0.685 -2.813 0.489", "O 2.107 -2.702 0.760", "H -1.750 1.928 -2.087", "H -1.111 3.202 -1.272", "H -0.667 -0.078 1.740", "H 0.109 1.429 1.883", "H -0.960 -2.221 1.234", "H -1.999 2.077 -0.471", "H -0.691 -2.200 -0.272", "H 2.268 -1.839 0.334", "H 1.129 -2.809 0.698"], "saddle 2": ["F -1.151 -0.334 1.959", "Zr -1.572 0.602 0.262", "F -2.732 2.058 0.976", "F -1.100 1.282 -1.558", "N -0.816 -1.441 -0.674", "F 1.352 0.215 0.198", "F -3.298 -0.270 -0.185", "O 2.041 -1.803 1.724", "O 0.015 2.130 0.914", "O 1.529 0.639 -2.414", "H -1.142 -2.265 -0.161", "H -1.096 -1.569 -1.649", "H 2.930 -2.067 1.444", "H 1.809 -1.035 1.140", "H 0.208 -1.451 -0.645", "H 0.016 2.400 1.846", "H 0.810 1.527 0.763", "H 1.590 0.445 -1.447", "H 0.607 0.938 -2.492"], "intermediate 2": ["F -1.809 1.875 -2.043", "Zr -1.176 0.294 -1.001", "F -0.760 -1.159 0.360", "F 0.098 -0.396 -2.388", "N -2.632 1.126 0.683", "F 0.200 1.460 -0.069", "F -2.759 -0.774 -1.591", "O 2.620 0.371 0.689", "O 2.840 -0.706 -1.901", "O 1.401 -1.877 1.808", "H -2.348 2.053 1.015", "H -2.664 0.520 1.508", "H -3.597 1.218 0.353", "H 2.283 -0.421 1.168", "H 2.848 -0.338 -0.987", "H 1.902 -0.637 -2.161", "H 1.805 0.866 0.469", "H 1.186 -1.805 2.750", "H 0.562 -1.671 1.339"], "saddle 3": ["F 1.742 1.232 2.635", "Zr 0.866 0.015 1.304", "F -0.423 1.626 1.289", "F 2.571 -1.032 1.589", "N 0.994 -2.680 0.044", "F -0.106 -1.112 2.647", "F 1.616 0.587 -0.469", "O -1.186 3.145 -0.752", "O -1.598 0.824 -2.121", "O -0.934 -0.658 0.008", "H 1.250 -3.148 0.916", "H 1.863 -2.547 -0.478", "H 0.438 -3.355 -0.490", "H -0.926 2.653 0.064", "H -2.003 3.612 -0.520", "H -1.474 1.728 -1.733", "H -0.940 0.759 -2.829", "H -0.589 -1.522 -0.294", "H -1.160 -0.128 -0.809"], "the products' complex": ["F 1.437 -0.187 -1.460", "Zr 2.142 0.172 0.446", "F 3.427 1.521 -0.382", "F 0.696 1.618 0.638", "N -1.837 1.065 -0.280", "F 2.871 0.659 2.269", "F 3.523 -1.286 0.223", "O -1.855 -1.230 1.346", "O -0.878 0.046 -2.758", "O 0.801 -1.216 1.243", "H -0.959 1.498 0.068", "H 1.108 -2.092 1.518", "H -2.611 1.734 -0.259", "H -2.116 -1.088 2.268", "H -0.852 -1.243 1.355", "H -1.200 -0.840 -2.980", "H 0.003 -0.099 -2.337", "H -2.036 0.242 0.335", "H -1.664 0.727 -1.252"]}, "run_times": ["search by a learned potential (OrbMol-v2) plus a model of solvation, 5 runs (12 to 19 atoms): 138 to 1,366 s each on 16 vCPUs (AMD EPYC).", "convergence of saddles, with the descents to their ends, by B3LYP-D4 in C-PCM water, in PySCF, 4 runs (19 atoms): 467 to 598 s each on 8 vCPUs (AMD EPYC).", "relaxation of the lowest candidates by B3LYP-D4 in C-PCM water, in PySCF, 5 runs (19 atoms): 35 to 452 s each on 8 vCPUs (AMD EPYC).", "vibrations by B3LYP-D4 in C-PCM water, in PySCF, 7 runs (19 atoms): 280 to 415 s each on 16 vCPUs (AMD EPYC, Intel Xeon).", "def2-TZVPD single points in PySCF, in four functionals in SMD water, and in ωB97M-V also in C-PCM and a vacuum, 14 runs (2 to 19 atoms): 11 to 583 s each on 4 vCPUs (AMD EPYC, Intel Xeon).", "search by a learned potential (OrbMol-v2) plus a model of solvation, 4 runs (2 to 7 atoms): 11 to 141 s each on 4 vCPUs (AMD EPYC).", "relaxation of the lowest candidates by B3LYP-D4 in C-PCM water, in PySCF, 8 runs (2 to 12 atoms): 12 to 130 s each on 4 vCPUs (AMD EPYC, Intel Xeon).", "vibrations by B3LYP-D4 in C-PCM water, in PySCF, 7 runs (2 to 12 atoms): 7 to 189 s each on 4 vCPUs (AMD EPYC, Intel Xeon)."]}